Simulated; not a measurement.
{"formula": "Rb2Na4P6O18·6H2O", "space_group": "P-1", "property": "refractive index and optical absorption", "method": {"name": "r²SCAN by independent particles, moved to HSE06's gap, without excitons, local fields, phonons or spin–orbit coupling", "program": "dft", "known_error": "In our tests on 54 crystals with direct gaps over 1.2 eV, it missed the refractive index measured below the gap by 3% on average, while Abbe numbers were about a quarter too high, and absorption near the edge was often only half the measured."}, "notes": ["The onsets share the error of HSE06's gap. In our tests on 19 crystals other than halides to which it gave over 6 eV, HSE06 missed the measured gap, mostly an edge of absorption, by 0.65 eV on average, and was usually too narrow.", "The remaining notes are on the crystal's structure and ground state.", "The gap in r²SCAN is typically 20 to 30% too narrow, by our tests."], "values": {"refractive_index_at_long_wavelengths": 1.5, "electronic_permittivity": 2.24, "refractive_index_at_589_nm": 1.51, "refractive_index_at_589_nm_by_polarisation": {"at 45° from b": 1.49, "at 33° from c": 1.51, "at 41° from a": 1.52}, "birefringence_at_long_wavelengths": 0.034, "birefringence_at_589_nm": 0.034, "abbe_number": 83, "onset_of_direct_absorption_at_1_per_μm_eV": 7.67, "onset_above_band_gap_eV": 0.61, "onset_of_direct_absorption_at_10_per_μm_eV": 8.86, "direct_absorption_at_589_nm_per_μm": 0, "efficiency_of_an_ideal_solar_cell_0.5_μm_thick_by_direct_absorption_percent": 0.0}, "structure": {"cell": {"a": 7.542, "b": 8.612, "c": 9.719, "alpha": 66.01, "beta": 85.41, "gamma": 78.2}, "sites": [["Rb", "2i", 0.2523, 0.1475, 0.3828], ["Na", "2i", 0.1451, 0.471, 0.8582], ["Na", "2i", 0.4668, 0.2266, 0.7102], ["H", "2i", 0.1122, 0.3798, 0.6033], ["H", "2i", 0.1699, 0.5594, 0.5364], ["H", "2i", 0.2907, 0.0998, 0.0319], ["H", "2i", 0.3273, 0.7449, 0.5848], ["H", "2i", 0.4387, 0.2085, -0.0049], ["H", "2i", 0.5003, 0.3908, 0.3869], ["P", "2i", 0.0767, 0.8619, 0.2397], ["P", "2i", 0.2432, 0.8725, 0.7989], ["P", "2i", 0.2596, 0.6145, 0.1172], ["O", "2i", 0.022, 0.7701, 0.3993], ["O", "2i", 0.0853, 0.7344, 0.1543], ["O", "2i", 0.09, 0.9952, 0.8535], ["O", "2i", 0.1565, 0.7735, 0.7368], ["O", "2i", 0.1839, 0.4813, 0.0926], ["O", "2i", 0.1943, 0.4458, 0.6189], ["O", "2i", 0.2427, 0.9389, 0.2088], ["O", "2i", 0.334, 0.7456, 0.9614], ["O", "2i", 0.3363, 0.1945, 0.9503], ["O", "2i", 0.3821, 0.972, 0.7096], ["O", "2i", 0.406, 0.5659, 0.2289], ["O", "2i", 0.4381, 0.7162, 0.5347]], "relaxed_in": "r²SCAN", "starting_structure": "a calculated one from the Materials Project"}, "ground_state": {"method": "r²SCAN", "program": "dft", "energy_above_hull_meV_per_atom": 34, "magnetic_order": "none"}, "notes_on_the_results": {"notes": ["Every transition is moved up by 1.17 eV, which makes the least direct gap 7.12 eV, as in HSE06. The band gap in HSE06 is 7.06 eV, and without phonons nothing is absorbed between the two.", "The transition across r²SCAN's least direct gap, at Γ, is weak: its Kane energy 2|p|²/m is 0.22 eV, as a mean over polarisations. That is summed over the 2 transitions within about 0.03 eV of the lowest. The first transition at that point whose mean Kane energy is 1 eV or more lies 1.17 eV higher.", "Direct absorption that is under 1 per μm, but can still matter in a thick piece, begins at the least direct gap of 7.12 eV.", "Some polarisation reaches 1 per μm at 7.42 eV, and at 8.03 eV all of them do, a spread of 0.60 eV. The first polarisation lies at 34° from a and the last at 53° from b, 81° apart.", "Up to 14 eV, the mean ε₂, smoothed by 0.1 eV, has a peak of 2.4 at 11.4 eV."]}, "run_times": {"this_property": ["HSE06 single point with band energies (48 atoms, 12 k-points, bands at 7 k-points): 36 s on 16 vCPUs (AMD EPYC).", "r²SCAN single point with independent-particle optics (48 atoms, 36 k-points, 257 bands, k·p interpolation between the k-points): 54 s on 16 vCPUs (AMD EPYC).", "r²SCAN single point with independent-particle optics (48 atoms, 36 k-points, 1 k-point for the optics, 91 empty bands): 32 s on 16 vCPUs (AMD EPYC).", "Together these used 33 vCPU-minutes."]}}